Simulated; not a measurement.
{"formula": "Sr8Bi2Sb3", "space_group": "Cmmm", "property": "orbital make-up of the electronic states", "method": {"name": "r²SCAN+rVV10, with Löwdin's projections of the states", "program": "our DFT code", "known_error": "In our tests on 61 crystals, our DFT code and VASP agreed within 0.05 eV on a centre and 1 point on a share nine times in ten, but another choice of orbitals often changes a share by 10 to 60% of itself, and typically moves a centre by 0.1 eV, or by 0.3 for an early metal's d and 0.7 for a metal's p."}, "notes": ["Our DFT code projects the states on free atoms' orbitals, made orthogonal by Löwdin's method, and our own script averages over energy, so counts and shares are approximate.", "A shell's centre is the mean energy of the middle 80% of its filled states, over all its element's atoms, and its marks are the means around their 10% and 90% points. Its count includes its share of the bonds, so a formally empty shell has one too.", "Energies are from the Fermi level, and states are counted down to −17 eV. A shell may have gaps between its marks, so its centre is a mean and needn't be a level. Weight in a distant band can pull a mark far out, and the centre too.", "Densities of states are of both spins, and are converged to about 5%, except beside narrow peaks and in dips. Those at the Fermi level are averaged over about 0.1 eV, so beside a steep edge they take in its tail.", "The rest of the states lies in shells that aren't named, such as most elements' outer s, or in no orbital, as between the atoms. Most metals' empty p shells aren't projected on, so their neighbours' counts and shares take in part of that weight.", "The empty d shell of Sr is projected on for the shares, and not for the counts.", "The d shell of Sr is wide enough to take in part of the neighbours' states, so its weight at the Fermi level can be too high.", "These states are calculated without spin–orbit coupling, which would split Bi 6p and Sb 5p."], "caution": "The crystal's structure or ground state is in some doubt; see the notes after the results.", "structure": {"cell": {"a": 11.403, "b": 16.057, "c": 5.613}, "sites": [["Sr", "4i", 0, 0.1256, 0], ["Sr", "4i", 0, 0.3855, 0], ["Sr", "8q", 0.2377, 0.3795, 0.5], ["Bi", "4j", 0, 0.238, 0.5], ["Sb", "2c", 0.5, 0, 0.5], ["Sb", "4g", 0.2268, 0, 0]], "relaxed_in": "r²SCAN+rVV10", "starting_structure": "a calculated one from the Alexandria database"}, "values": {"filled_shells": {"Bi 6s": {"electrons_per_atom": 1.8, "centre_eV": -10.97, "lower_mark_eV": -11.0, "upper_mark_eV": -10.7}, "Bi 6p": {"electrons_per_atom": 4.9, "centre_eV": -2.44, "lower_mark_eV": -3.3, "upper_mark_eV": -1.7}, "Sb 5s": {"electrons_per_atom": 1.8, "centre_eV": -9.24, "lower_mark_eV": -9.6, "upper_mark_eV": -8.1}, "Sb 5p": {"electrons_per_atom": 4.9, "centre_eV": -2.37, "lower_mark_eV": -3.5, "upper_mark_eV": -1.2}}, "states_at_the_fermi_level_per_eV_per_atom": 0.23, "mean_states_per_eV_per_atom_in_ranges_from_the_fermi_level": {"−1.5 to 0 eV": 0.31, "−0.3 to 0 eV": 0.17, "0 to 0.3 eV": 0.27, "0 to 1.5 eV": 0.72}, "shares_at_the_fermi_level_percent": {"Sr 4d": 67, "Sb 5p": 5, "Bi 6p": 5, "Sb 5s": 3, "Bi 6s": 1, "the rest": 19}, "states_at_the_fermi_level_per_eV_per_atom_of_its_element": {"Sr 4d": 0.25, "Bi 6s": 0.016, "Bi 6p": 0.07, "Sb 5s": 0.031, "Sb 5p": 0.052}}, "ground_state": {"method": "r²SCAN+rVV10", "program": "our DFT code", "energy_above_hull_meV_per_atom": 107, "magnetic_order": "ferromagnetic", "kind_of_order_is_decided_in_this_method": false}, "notes_on_the_results": {"notes": ["Within 1.5 eV of the Fermi level the density of states, per eV and atom and averaged over about 0.1 eV, is highest (1.42) at +1.40 eV. Within 1.5 eV of the Fermi level it is lowest (0.007) at −0.85 eV.", "The remaining notes are on the crystal's structure and ground state.", "The magnetic order is undecided, since no order with opposed spins was tried. DFT often gives a metal weak moments that the real one lacks, so this one's may not be real."]}, "run_times": {"this_property": ["Our DFT code, r²SCAN+rVV10 single point with density of states, 4 runs (13 atoms, 588-point k-mesh for the density of states, spin-polarised): from 2.2 min (112 k-points) to 4.4 min (360 k-points) on 16 vCPUs, summing to 14 min.", "Of these, the runs added for the analysis of the shells (methods run: r²SCAN+rVV10) used 2.1 vCPU-hours.", "Of these, the runs added for the analysis of the Fermi level (methods run: r²SCAN+rVV10) used 93 vCPU-minutes.", "A calculation may also rest on runs that weren't added for it."]}}